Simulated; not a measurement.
{"case": "N in place of Si at the interface of NiSi(101) on Si(111)", "method": "The results below are calculated by density functional theory, and not measured. Each follows the name of its functional. The learned potential PET-MAD relaxed 272 starting structures. From its lowest, undistorted sites and displacements of the best, r²SCAN in our DFT code (PAW, 500 eV, Gaussian smearing of 0.1 eV) relaxed 34 to 0.02 eV/Å on a shifted 3×3 k-mesh, and gave the listed sites' values on 6×6. The slab has a dipole correction. Its two ends are held, at the distance that PET-MAD's relaxation or else the clean cell gave, unless r²SCAN's stress across it was over 0.3 GPa and so reset that. HSE06, also in our DFT code, ran on the whole cell at r²SCAN's structures. Its value is its difference from r²SCAN on 3×3, added to r²SCAN's. Taking that on 2×2 instead moves the energies and shifts that are given by up to 0.01 eV. For 3 of HSE06's sites our DFT code warned that a state with a gap or unpaired electrons might lie lower, which wasn't pursued. Band edges are the bulk crystal's in the same functional, placed in the cell by the potential at its atoms. For the lower density, only each region's lowest site, and any undistorted rival of a distorted one, were relaxed again by r²SCAN in a wider cell, with spin where they had it and values on 3×3. The meshes leave a change of under about 0.03 eV between the densities unresolved. A site has spin only where a moment is given. Nothing has spin–orbit coupling.", "check_against_measurements": "This method failed its check against measurements: r²SCAN missed 14 segregation and partition energies at silicides and germanides by 0.46 eV (root mean square), against 0.28 eV for guessing zero, though nearly all of those rest on one study each and about half weren't at equilibrium. Its shifts at the lowest site missed 22 measured changes in the effective barrier, mostly at unknown densities of dopant, by 0.26 eV, against 0.29 eV for guessing no change, and had the right sign for only 11 of the 15 that were 0.1 eV or more. No measurement tested the segregation energy from the semiconductor's interior, which site is lowest, the barriers themselves, or any value in HSE06 or at the lower density.", "numerical_checks": "In 24 cases at contacts, r²SCAN single points in VASP came within 0.08 eV of our DFT code's for one segregation energy each and any shift, and a finer k-mesh moved those by up to 0.04 eV. A longer search found no lower site for that energy but for a form of Se in Si that only a dense sheet can take. A slab thinner by a fifth moved four dopants' energies at one contact by up to 0.07 eV from the semiconductor's interior and 0.13 eV from the metal's.", "limits": "This is one ordered interface at 0 K, with one dopant atom in each cell. It has no steps, dislocations, vacancies, clusters or second phases, which can dominate a real sample, and nothing tests whether so much of the dopant would dissolve.", "interface": "Calculated figures here are r²SCAN's, unless another method is named. NiSi (MnP type, space group Pnma, with a = 5.11, b = 3.35 and c = 5.57 Å before straining) is laid with its (101) face on Si(111), and its [1 0 −1] direction along the semiconductor's [1 0 −1]. The semiconductor has r²SCAN's own lattice, and the contact is strained to fit it, by +1.9% along that direction and −0.4% across it. That leaves it under a mean tension of 2.4 GPa, which a relaxed film lacks. That stress lowers a dopant's energy inside the contact by about 0.08 eV for each 5 Å³ that it adds, and does the opposite for one that shrinks the crystal. This orientation was picked because it fits a small cell, and needn't be the one in which a real film grows. The Si ends in a plane of 4 Si. The next plane has 4 Si, and the one over it 4 Ni and 2 Si. At the interface, 3 Si lie off the contact's own sites, and are counted with it. The bonds from the semiconductor to the contact, up to 1.2 times the sum of the covalent radii, are 4 Si–Si of 2.31 to 2.40 Å. The slab has 29 Å of the semiconductor under 15 Å of the contact. The contact's far face is held on the strained crystal's sites, and is bare. Hydrogen closes every bond of the semiconductor's far face. The learned potential PET-MAD searched over where each crystal ends and how the two lie, with single atoms of Ni and Si added or removed, and r²SCAN relaxed 10 of its lowest structures. The lowest of those was taken. Short anneals with that potential then found no lower arrangement of the same atoms. The search may have missed a lower structure, and kept only abrupt ones, so any mixing or further reaction of the two crystals is left out. The structure wasn't compared with a measured one.", "definitions": "The segregation energy is that of the cell with N on the lowest site found at the interface, less that with it on the lowest found in one side's interior, both in place of Si. It is negative where the dopant prefers the interface, which reaches from about 4.6 Å under the boundary to 3.5 Å over it. The boundary is the height at which Si, below, meets NiSi. The energies in sites count from that lowest site at the interface. Every cell is neutral and has one dopant, so in an interior too the dopants form a sheet. Its carriers can pass to the other side, 1 to 2 nm away, so that reference isn't a bulk crystal's at a set Fermi level. The shift is the doped cell's barrier for electrons less the clean cell's, from the electrostatic potential at the deep atoms of each side, so that it includes any band bending in the first 1 to 2 nm. The barrier for holes changes by as much the other way. A barrier lies between the Fermi level and a band edge of bulk Si, and is negative where the Fermi level is in that band. N was also tried in place of Ni or as an interstitial, with DFT only where the potential put that near the lowest. Sites that replace different atoms are compared at the chemical potentials that the crystals Si and NiSi set.", "warnings": ["Some of these results are doubtful; see the notes after them."], "dopant_density_in_1e14_per_cm2": 1.95, "segregation_energy_eV": {"from the interior of Si": {"r2SCAN": -2.33, "HSE06": -2.33}, "from the interior of NiSi": {"r2SCAN": -3.96, "HSE06": -4.41}}, "electron_barrier_shift_eV": {"r2SCAN": 0.23, "HSE06": 0.29}, "lowest_site_at_the_interface": {"relaxed_in": "r2SCAN", "place": "the first atomic layer of NiSi", "sort": "in place of Si", "height_over_the_boundary_A": 0.8, "neighbours": "2 Si at 1.74 to 1.75 Å and 1 Ni at 2.00 Å", "replaces_atom": 86}, "partition_energy_eV": {"inside NiSi less inside Si": {"r2SCAN": 1.63, "HSE06": 2.08}}, "barriers_eV": {"r2SCAN": {"clean": {"for electrons": 0.39, "for holes": 0.39}, "doped": {"for electrons": 0.62, "for holes": 0.16}}, "HSE06": {"clean": {"for electrons": 0.52, "for holes": 0.64}, "doped": {"for electrons": 0.81, "for holes": 0.35}}}, "at_a_lower_density_in_r2SCAN": {"dopant_density_in_1e14_per_cm2": 0.97, "segregation_energy_eV": {"from the interior of Si": -2.35, "from the interior of NiSi": -3.93}, "electron_barrier_shift_eV": 0.11, "neighbours_at_the_interface": "2 Si at 1.75 to 1.76 Å and 1 Ni at 2.02 Å"}, "over_all_sorts_of_site_in_r2SCAN": {"lowest_sort": {"at the interface": "in place of Si", "inside Si": "as an interstitial", "inside NiSi": "in place of Ni"}, "segregation_energy_eV": {"from the interior of Si": -2.29, "from the interior of NiSi": -1.62}, "electron_barrier_shift_eV": 0.23}, "sites": [{"relaxed_in": "r2SCAN", "place": "the interior of Si", "sort": "in place of Si", "height_over_the_boundary_A": -14.7, "neighbours": "3 Si at 1.83 to 1.84 Å", "replaces_atom": 36, "moved_off_that_site_A": 0.6, "moment_muB": {"r2SCAN": 1.0}, "counts_as_the_interface": false, "energy_eV": {"r2SCAN": 2.33, "HSE06": 2.33}}, {"relaxed_in": "r2SCAN", "place": "the interior of Si", "sort": "in place of Si", "height_over_the_boundary_A": -14.5, "neighbours": "4 Si at 1.94 to 2.11 Å", "replaces_atom": 36, "counts_as_the_interface": false, "energy_eV": {"r2SCAN": 2.59}, "raises_the_upper_ends_levels_against_the_lowers_by_eV": {"r2SCAN": 0.15}}, {"relaxed_in": "r2SCAN", "place": "the interior of Si", "sort": "as an interstitial", "height_over_the_boundary_A": -13.9, "neighbours": "3 Si at 1.72 to 1.80 Å", "moment_muB": {"r2SCAN": 1.0}, "counts_as_the_interface": false, "energy_eV": {"r2SCAN": 2.29}}, {"relaxed_in": "r2SCAN", "place": "the sixth atomic layer of Si", "sort": "in place of Si", "height_over_the_boundary_A": -8.4, "neighbours": "3 Si at 1.83 to 1.84 Å", "replaces_atom": 49, "moved_off_that_site_A": 0.6, "moment_muB": {"r2SCAN": 1.0}, "counts_as_the_interface": false, "energy_eV": {"r2SCAN": 2.3}}, {"relaxed_in": "r2SCAN", "place": "the third atomic layer of Si", "sort": "in place of Si", "height_over_the_boundary_A": -4.2, "neighbours": "3 Si at 1.81 to 1.84 Å", "replaces_atom": 74, "moved_off_that_site_A": 0.6, "moment_muB": {"r2SCAN": 1.0}, "counts_as_the_interface": true, "energy_eV": {"r2SCAN": 2.03, "HSE06": null}, "electron_barrier_shift_eV": {"r2SCAN": -0.01, "HSE06": null}}, {"relaxed_in": "r2SCAN", "place": "the first atomic layer of Si", "sort": "in place of Si", "height_over_the_boundary_A": -1.1, "neighbours": "3 Si at 1.80 to 1.81 Å", "replaces_atom": 85, "moved_off_that_site_A": 0.8, "largest_move_of_another_atom_A": 0.7, "counts_as_the_interface": true, "energy_eV": {"r2SCAN": 1.03}, "electron_barrier_shift_eV": {"r2SCAN": 0.24}}, {"relaxed_in": "r2SCAN", "place": "the first atomic layer of NiSi", "sort": "in place of Si", "height_over_the_boundary_A": 0.8, "neighbours": "2 Si at 1.74 to 1.75 Å and 1 Ni at 2.00 Å", "replaces_atom": 86, "counts_as_the_interface": true, "energy_eV": {"r2SCAN": 0.0, "HSE06": 0.0}, "electron_barrier_shift_eV": {"r2SCAN": 0.23, "HSE06": 0.29}}, {"relaxed_in": "r2SCAN", "place": "the first atomic layer of NiSi", "sort": "in place of Si", "height_over_the_boundary_A": 1.1, "neighbours": "3 Si at 1.81 to 1.96 Å and 1 Ni at 2.03 Å", "replaces_atom": 72, "moved_off_that_site_A": 0.8, "counts_as_the_interface": true, "energy_eV": {"r2SCAN": 1.19}, "electron_barrier_shift_eV": {"r2SCAN": 0.09}}, {"relaxed_in": "r2SCAN", "place": "the first atomic layer of NiSi", "sort": "in place of Si", "height_over_the_boundary_A": 1.2, "neighbours": "3 Si at 1.82 to 1.87 Å and 1 Ni at 2.04 Å", "replaces_atom": 72, "moved_off_that_site_A": 0.5, "largest_move_of_another_atom_A": 1.2, "counts_as_the_interface": true, "energy_eV": {"r2SCAN": 0.65}, "electron_barrier_shift_eV": {"r2SCAN": 0.05}}, {"relaxed_in": "r2SCAN", "place": "the second atomic layer of NiSi", "sort": "in place of Ni", "height_over_the_boundary_A": 2.1, "neighbours": "3 Si at 1.75 to 1.78 Å", "replaces_atom": 87, "moved_off_that_site_A": 1.2, "largest_move_of_another_atom_A": 0.7, "counts_as_the_interface": true, "energy_eV": {"r2SCAN": 0.02}, "electron_barrier_shift_eV": {"r2SCAN": -0.04}}, {"relaxed_in": "r2SCAN", "place": "the interior of NiSi", "sort": "in place of Si", "height_over_the_boundary_A": 8.0, "neighbours": "5 Ni at 1.90 to 2.18 Å", "replaces_atom": 112, "moved_off_that_site_A": 0.5, "counts_as_the_interface": false, "energy_eV": {"r2SCAN": 3.96, "HSE06": 4.41}}, {"relaxed_in": "r2SCAN", "place": "the interior of NiSi", "sort": "in place of Ni", "height_over_the_boundary_A": 9.6, "neighbours": "3 Si at 1.80 to 1.83 Å and 1 Ni at 1.96 Å", "replaces_atom": 137, "moved_off_that_site_A": 1.1, "counts_as_the_interface": false, "energy_eV": {"r2SCAN": 1.62}}], "change_in_an_electrons_potential_energy": {"about": "In r²SCAN, with the dopant on that lowest site: the median over the other atoms in slices of 4 Å, against the deep atoms of Si.", "height_over_the_boundary_A": [-30, -27, -23, -18, -14, -10, -6, -2, 2, 6, 10, 14, 16], "eV": [0.0, 0.0, 0.0, 0.0, 0.0, 0.01, 0.02, 0.07, -0.17, -0.24, -0.23, -0.23, -0.23]}, "why_null": ["For an energy in sites and a shift in sites: a run gave no sound result."], "structures": {"about": "Cartesian positions in Å, both relaxed in r²SCAN. The doped one has the lowest site at the interface, and began from PET-MAD's relaxed structure. Atoms count from 1.", "cell": [[0.0, 6.6678, 0.0], [-7.6993, 0.0, 0.0], [0.0, 0.0, 60.8106]], "boundary_z": 38.18, "held_atoms": [1, 2, 8, 9, 15, 16, 22, 23, 29, 30, 31, 32, 126, 127, 128, 129, 130, 131, 132, 133, 145, 146, 147, 148, 149, 150, 151, 152], "clean": ["Si -5.764 3.333 7.995", "Si -3.839 4.444 8.755", "Si -3.841 4.445 11.110", "Si -1.916 5.556 11.897", "Si -1.918 5.556 14.254", "Si -7.692 6.667 15.041", "Si -7.694 6.668 17.399", "Si -7.689 6.666 7.995", "Si -5.764 1.110 8.755", "Si -5.766 1.111 11.110", "Si -3.841 2.222 11.897", "Si -3.843 2.222 14.254", "Si -1.918 3.333 15.040", "Si -1.919 3.334 17.398", "Si -1.914 3.333 7.995", "Si -7.689 4.444 8.755", "Si -7.691 4.445 11.110", "Si -5.766 5.556 11.897", "Si -5.767 5.556 14.254", "Si -3.843 6.667 15.041", "Si -3.844 6.668 17.399", "Si -3.839 6.666 7.995", "Si -1.914 1.110 8.755", "Si -1.916 1.111 11.110", "Si -7.691 2.222 11.897", "Si -7.692 2.222 14.254", "Si -5.768 3.333 15.040", "Si -5.769 3.334 17.398", "H -5.764 3.333 6.500", "H -7.689 6.666 6.500", "H -1.914 3.333 6.500", "H -3.839 6.666 6.500", "Si -5.769 1.111 18.185", "Si -5.771 1.112 20.543", "Si -3.846 2.223 21.330", "Si -3.848 2.224 23.688", "Si -1.924 3.335 24.477", "Si -1.927 3.335 26.836", "Si -7.701 4.447 27.620", "Si -7.705 4.447 29.979", "Si -5.787 5.563 30.772", "Si -7.694 4.445 18.184", "Si -7.695 4.445 20.542", "Si -5.770 5.556 21.327", "Si -5.771 5.556 23.684", "Si -3.848 6.668 24.470", "Si -3.850 6.668 26.827", "Si -1.921 1.106 27.607", "Si -1.919 1.102 29.961", "Si -7.706 2.220 30.753", "Si -1.919 1.111 18.186", "Si -1.921 1.112 20.544", "Si -7.696 2.223 21.331", "Si -7.697 2.224 23.690", "Si -5.772 3.335 24.477", "Si -5.774 3.337 26.837", "Si -3.850 4.451 27.625", "Si -3.853 4.455 29.987", "Si -1.925 5.557 30.784", "Si -3.844 4.445 18.184", "Si -3.845 4.445 20.541", "Si -1.921 5.556 21.329", "Si -1.922 5.557 23.686", "Si -7.695 6.667 24.469", "Si -7.695 6.666 26.825", "Si -5.773 1.112 27.617", "Si -5.773 1.114 29.975", "Si -3.835 2.222 30.738", "Si -5.798 5.563 33.134", "Si -3.870 0.010 33.894", "Si -3.900 0.019 36.244", "Si -2.466 1.166 39.442", "Si -7.708 2.221 33.108", "Si -5.756 3.308 33.832", "Si -5.720 3.309 36.163", "Si -3.847 4.466 37.010", "Si -4.459 4.518 39.267", "Si -1.931 5.559 33.153", "Si -0.018 0.022 33.955", "Si -0.022 0.046 36.338", "Si -5.736 1.171 39.537", "Si -3.822 2.220 33.085", "Si -1.918 3.331 33.937", "Si -1.917 3.329 36.315", "Si -7.625 4.435 36.931", "Si -6.796 4.504 39.088", "Ni -0.251 4.511 40.892", "Ni -4.119 6.390 40.586", "Ni -2.935 6.154 42.953", "Ni -6.649 4.504 42.990", "Si -1.287 4.507 42.937", "Si -6.411 6.209 41.332", "Si -1.841 6.068 40.905", "Si -4.433 4.504 42.044", "Ni -4.482 4.506 44.382", "Ni -0.663 6.203 44.421", "Si -2.921 6.168 45.222", "Si -6.087 6.167 44.586", "Si -0.969 4.506 45.960", "Ni -0.275 1.161 40.704", "Ni -4.120 2.625 40.572", "Ni -2.932 2.857 42.950", "Ni -6.735 1.175 43.041", "Si -1.319 1.171 42.796", "Si -6.422 2.802 41.316", "Si -1.830 2.938 40.898", "Si -4.513 1.179 42.290", "Ni -4.459 1.173 44.488", "Ni -0.663 2.810 44.419", "Si -2.919 2.846 45.221", "Si -6.087 2.845 44.589", "Si -0.984 1.173 45.986", "Si -5.783 1.142 37.133", "Si -2.011 1.109 37.122", "Ni -7.106 6.168 46.731", "Ni -3.223 4.506 46.779", "Si -5.490 4.506 46.557", "Ni -0.964 4.506 48.223", "Ni -4.854 6.166 48.154", "Ni -3.620 6.172 50.486", "Ni -7.413 4.506 50.539", "Si -1.994 4.506 50.356", "Si -7.100 6.171 48.990", "Si -2.577 6.169 48.375", "Si -5.177 4.506 49.728", "Ni -5.131 4.506 51.980", "Ni -1.325 6.173 51.924", "Ni -0.077 6.173 54.255", "Ni -3.883 4.506 54.311", "Si -6.162 4.506 54.104", "Si -3.571 6.173 52.748", "Si -6.744 6.173 52.130", "Si -1.636 4.506 53.486", "Ni -7.107 2.845 46.732", "Ni -3.230 1.173 46.799", "Si -5.508 1.172 46.588", "Ni -0.968 1.173 48.227", "Ni -4.854 2.846 48.154", "Ni -3.620 2.840 50.486", "Ni -7.413 1.172 50.532", "Si -1.996 1.172 50.365", "Si -7.100 2.842 48.990", "Si -2.577 2.843 48.376", "Si -5.171 1.172 49.724", "Ni -5.131 1.172 51.980", "Ni -1.325 2.839 51.924", "Ni -0.077 2.839 54.255", "Ni -3.883 1.172 54.311", "Si -6.162 1.172 54.104", "Si -3.571 2.839 52.748", "Si -6.744 2.839 52.130", "Si -1.636 1.172 53.486"], "doped": ["Si -5.764 3.333 8.268", "Si -3.839 4.444 9.028", "Si -3.844 4.448 11.383", "Si -1.920 5.560 12.170", "Si -1.924 5.563 14.527", "Si -7.699 6.674 15.313", "Si -7.703 6.677 17.670", "Si -7.689 6.666 8.268", "Si -5.764 1.110 9.028", "Si -5.769 1.114 11.383", "Si -3.845 2.226 12.170", "Si -3.848 2.229 14.527", "Si -1.924 3.340 15.313", "Si -1.928 3.343 17.670", "Si -1.914 3.333 8.268", "Si -7.689 4.444 9.028", "Si -7.694 4.448 11.383", "Si -5.769 5.559 12.170", "Si -5.773 5.563 14.526", "Si -3.849 6.674 15.313", "Si -3.853 6.677 17.670", "Si -3.839 6.666 8.268", "Si -1.914 1.110 9.028", "Si -1.919 1.114 11.383", "Si -7.694 2.226 12.170", "Si -7.698 2.229 14.527", "Si -5.774 3.340 15.313", "Si -5.778 3.344 17.671", "H -5.764 3.333 6.773", "H -7.689 6.666 6.773", "H -1.914 3.333 6.773", "H -3.839 6.666 6.773", "Si -5.778 1.121 18.456", "Si -5.783 1.124 20.813", "Si -3.858 2.236 21.599", "Si -3.863 2.239 23.956", "Si -1.940 3.350 24.742", "Si -1.946 3.352 27.099", "Si -7.721 4.461 27.883", "Si -7.730 4.460 30.238", "Si -5.813 5.587 31.010", "Si -7.703 4.455 18.457", "Si -7.708 4.458 20.815", "Si -5.783 5.570 21.599", "Si -5.786 5.573 23.956", "Si -3.865 6.685 24.744", "Si -3.870 6.689 27.102", "Si -1.941 1.126 27.880", "Si -1.942 1.123 30.233", "Si -7.738 2.240 31.041", "Si -1.928 1.121 18.456", "Si -1.933 1.124 20.814", "Si -7.708 2.236 21.601", "Si -7.712 2.239 23.959", "Si -5.787 3.351 24.743", "Si -5.792 3.356 27.100", "Si -3.869 4.467 27.888", "Si -3.874 4.473 30.247", "Si -1.946 5.572 31.038", "Si -3.853 4.455 18.457", "Si -3.857 4.459 20.814", "Si -1.933 5.570 21.603", "Si -1.937 5.574 23.962", "Si -7.709 6.685 24.747", "Si -7.710 6.688 27.106", "Si -5.789 1.140 27.900", "Si -5.790 1.151 30.264", "Si -3.840 2.255 31.037", "Si -5.832 5.592 33.356", "Si -3.898 0.024 34.109", "Si -3.946 0.018 36.439", "Si -2.641 1.153 39.498", "Si -7.749 2.239 33.404", "Si -5.790 3.346 34.055", "Si -5.764 3.354 36.361", "Si -3.918 4.480 37.268", "Si -5.026 4.502 39.363", "Si -1.952 5.574 33.401", "Si -0.048 0.018 34.220", "Si -0.067 -0.001 36.605", "Si -5.768 1.178 39.596", "Si -3.815 2.267 33.398", "Si -1.911 3.395 34.307", "Si -1.853 3.427 36.743", "Si -7.473 4.480 37.500", "N -6.757 4.494 39.088", "Ni -0.202 4.507 40.727", "Ni -4.219 6.363 40.636", "Ni -2.936 6.124 42.947", "Ni -6.675 4.501 42.970", "Si -1.269 4.502 42.825", "Si -6.464 6.259 41.418", "Si -1.868 6.049 40.869", "Si -4.476 4.498 42.039", "Ni -4.487 4.502 44.383", "Ni -0.671 6.168 44.410", "Si -2.920 6.152 45.220", "Si -6.091 6.152 44.603", "Si -0.977 4.504 45.975", "Ni -0.323 1.166 40.727", "Ni -4.207 2.634 40.627", "Ni -2.934 2.878 42.944", "Ni -6.765 1.171 43.116", "Si -1.347 1.168 42.811", "Si -6.466 2.745 41.419", "Si -1.863 2.948 40.858", "Si -4.521 1.169 42.338", "Ni -4.456 1.169 44.522", "Ni -0.673 2.840 44.408", "Si -2.919 2.855 45.218", "Si -6.092 2.855 44.606", "Si -0.979 1.170 45.962", "Si -5.836 1.174 37.242", "Si -2.049 1.133 37.259", "Ni -7.113 6.166 46.735", "Ni -3.227 4.503 46.795", "Si -5.493 4.503 46.560", "Ni -0.965 4.505 48.231", "Ni -4.855 6.164 48.159", "Ni -3.619 6.170 50.487", "Ni -7.414 4.505 50.540", "Si -1.994 4.505 50.363", "Si -7.103 6.172 48.994", "Si -2.577 6.171 48.378", "Si -5.179 4.505 49.732", "Ni -5.131 4.506 51.980", "Ni -1.325 6.173 51.924", "Ni -0.077 6.173 54.255", "Ni -3.883 4.506 54.311", "Si -6.162 4.506 54.104", "Si -3.571 6.173 52.748", "Si -6.744 6.173 52.130", "Si -1.636 4.506 53.486", "Ni -7.114 2.841 46.736", "Ni -3.225 1.171 46.793", "Si -5.511 1.170 46.609", "Ni -0.967 1.170 48.217", "Ni -4.854 2.845 48.160", "Ni -3.619 2.841 50.487", "Ni -7.415 1.171 50.536", "Si -1.996 1.171 50.365", "Si -7.103 2.838 48.995", "Si -2.577 2.838 48.378", "Si -5.171 1.171 49.728", "Ni -5.131 1.172 51.980", "Ni -1.325 2.839 51.924", "Ni -0.077 2.839 54.255", "Ni -3.883 1.172 54.311", "Si -6.162 1.172 54.104", "Si -3.571 2.839 52.748", "Si -6.744 2.839 52.130", "Si -1.636 1.172 53.486"]}, "notes_on_the_results": {"warnings": ["Inside NiSi, r²SCAN puts N 2.33 eV lower in place of Ni, so the main value from there isn't counted from its lowest site."]}, "run_times": ["r²SCAN relaxation in our DFT code, 55 runs (152 to 304 atoms): 169 to 577 s each on 16 vCPUs (AMD EPYC, Intel Xeon).", "search of the dopant's sites with the learned potential PET-MAD (152 atoms): 416 s on 16 vCPUs (Intel Xeon).", "r²SCAN single point in our DFT code, 31 runs (2 to 304 atoms): 3 to 802 s each on 16 vCPUs (AMD EPYC).", "run in our DFT code that needed a larger machine, 4 runs (152 atoms): 542 to 880 s each on 32 vCPUs (AMD EPYC).", "r²SCAN single point in our DFT code, 3 runs (152 atoms): 499 to 596 s each on 60 vCPUs (AMD EPYC).", "r²SCAN single point in our DFT code, 2 runs (153 to 304 atoms): 607 to 657 s each on 32 vCPUs (AMD EPYC).", "HSE06 single point in our DFT code, 5 runs (152 atoms): 219 to 444 s each on 32 vCPUs (AMD EPYC).", "HSE06 single point in our DFT code, 3 runs (152 atoms): 210 to 249 s each on 16 vCPUs (AMD EPYC).", "HSE06 single point in our DFT code, 2 runs (152 atoms): 486 to 600 s each on 60 vCPUs (AMD EPYC).", "run in our DFT code that needed a larger machine, 2 runs (152 atoms): 645 to 1,889 s each on 60 vCPUs (AMD EPYC).", "r²SCAN relaxation in our DFT code (304 atoms): 654 s on 32 vCPUs (AMD EPYC).", "r²SCAN band edges of a bulk crystal in our DFT code, 2 runs (2 atoms): 5 s each on 16 vCPUs (AMD EPYC).", "HSE06 band edges of a bulk crystal in our DFT code (2 atoms): 7 s on 16 vCPUs (AMD EPYC)."]}